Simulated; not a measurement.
{"property": "capture of carriers at a defect's level", "host": "α-Al₂O₃", "formula": "Al2O3", "space_group": "R-3c", "defect": "C on a site of Al next to Si on a site of Al", "symbol": "C_Al–Si_Al", "level": "(-2/-3)", "method": "Every value is calculated by DFT, and not measured, in our plane-wave PAW DFT code. Each is under its method's name: the screened hybrid HSE06; DD-r²SCAN, which is r²SCAN with a share of 1/ε∞ = 0.322 of unscreened exact exchange; the middle-range hybrid HISS; or plain r²SCAN, whose gap is too narrow. The cell has 190 sites, on r²SCAN's lattice, with one mean-value k-point and smooth cutoffs centred on 510 eV (HSE06 and HISS) and 540 eV (DD-r²SCAN and r²SCAN). Each charge's start came from a search of many sites, shapes and spins in r²SCAN and HSE06, on an earlier build. HSE06 relaxed those starts. To find two states that a downhill path joins, one charge's structure is then given the other charge and relaxed. Each method relaxed both states at those spins, and followed each along the line through the minima, with closed shells kept unpolarised. Lower electronic states were searched for at both minima's structures, and not at the other points. The points take a looser SCF tolerance than the default, which moved a test's energy by under 0.2 meV. Where the carrier leaves its orbital on the defect, the difference of the two curves is extended as a straight line. Levels have Kumagai and Oba's correction (Phys. Rev. B 89, 195205), and count from that method's own band edges. The ions beyond the cell are added, as a second vibration that a point charge displaces, to the relaxation energies, Huang–Rhys factors, light, barriers and cross-sections. Cross-sections follow Alkauskas, Yan and Van de Walle (Phys. Rev. B 90, 075202), on each method's anharmonic curves. All take HSE06's electron–phonon coupling with the bands within 26 meV of the edge, uncorrected for the cell's charge, and a point charge's Sommerfeld factor at HSE06's harmonic mean mass. That analysis is by our own code. There is no spin–orbit coupling, dispersion term, vibrational entropy or narrowing of the gap by vibrations.", "lab_check": {"result": "This kind missed most of the marks that were set before it was compared with measurements. Only its levels passed. The figures are HSE06's, mostly for Si, Ge and GaN, and no gate oxide or silicon nitride was checked.", "levels": "Passed in HSE06 and DD-r²SCAN, and missed in the other two. 55 of 57 were found, and missed by 0.13 eV on average (10% of the gap), and by up to 0.67. DD-r²SCAN's missed by 0.13, HISS's by 0.18 and r²SCAN's by 0.28. Differences within a host missed by 0.14 eV, which is 90% of their mean size, though those over 0.2 eV had the right sign in 93% of pairs. The only three in oxides (Ga₂O₃ and ZnO) were all about 0.4 eV too shallow (34 to 71% of their depth). HSE06's gaps of GaN and AlN are 8% too narrow, and the other hybrids' 5 to 16% too wide. Oxides' gaps may be further off.", "relaxation_energies": "Missed. 20 were too large by 0.17 eV on average (53% of the measured mean), as an offset and not a factor, and the other hybrids' were larger still. In GaN about 0.07 eV of that comes from how the measured ones are defined. Changes within a host were good to 28%, and those over 0.1 eV had the right sign in 96% of pairs. Ten phonon energies were 37% too low, largely as they leave out the ions beyond the cell.", "light": "Missed. All 16 energies were too low, by 0.45 eV on average (17%; DD-r²SCAN's missed by 12% and HISS's by 11%) and by up to 1.3 in ZnO, though changes over 0.2 eV within a host all had the right sign. Ten widths in GaN were within 11% on average, but their order was unreliable.", "cross_sections": "Missed badly. 30 of 44 got a value. The 16 that release under three times their relaxation energy were off by a median factor of 10, and by up to 10⁵. The other 14 were off by a median factor of about 6,000, and by up to 10¹⁰ or more, nearly all too low, as were all 7 at attractive centres.", "barriers": "Missed. The cross-sections' own had a value for only 11, which missed by 0.02 eV on average, or as much as their size. Of the 16 classical barriers on the curves, 8 were under 0.1 eV, and the rest were 0.12 to 2.3 eV. So a high barrier or a small cross-section here doesn't show that the real capture is slow."}, "known_error": "A random sample, of 69 levels of 25 defects, was repeated in HSE06 in a cell about twice as large, at one k-point. In gaps over 2 eV the levels moved by 0.3% of the gap on average, the relaxation energies by 1.5% of their mean and the barriers by 5% of theirs. In narrower gaps those were 1.3%, 7% and 27%, the last mostly in a few cases. Cross-sections typically moved under twofold, but at worst by over 10⁵ (in Ge). By the later, fuller set of those repeats, about one in nine distances between the minima, and one in seven Huang–Rhys factors, moved by 10% or more. Searching 26 crossings in all coordinates changed their barriers by about 20% of their mean, and lowered 5 by over 0.1 eV. In a small cell, VASP's HSE06 repeated 172 sums of the two relaxation energies to 0.3% of their mean in the wider gaps, and to 0.5% in the narrower. In one more it ended in another electronic state, and was 55% higher. A barrier that rests on an extended curve is rough. Searching 61 defects again, with three times the random moves, found a lower state at 7 of their 183 stable charges (4%).", "definitions": "Q is the mass-weighted distance along the straight line from the higher charge's minimum (x = 0) to the lower's (x = 1). A charge's relaxation energy is its energy at the other's structure above its own minimum. Its phonon energy is from the cell's curvature along Q about that minimum, and its Huang–Rhys factor counts the phonons in its relaxation. A barrier on the curves is the least classical energy at which the two states meet, with the carrier at its band's edge. Tunnelling or a crossing off the line can make a real activation energy far lower, and a repulsive centre's field adds to it. Marcus's is (released − λ)²/4λ, for the mean relaxation energy λ, where the two are within twofold. A capture is inverted if it releases more than the final charge's relaxation energy. Light's energies are vertical ones, between the level and that band's edge. They're given where they lie in the gap and both charges keep the carrier on the defect, and don't show that it glows. A width is at half height, for a Gaussian. It takes one vibration along the line for all those in the cell, and so is narrower than they would give wherever soft and stiff ones both take part. A cross-section is for direct capture by many phonons alone, into one final structure, and is the coefficient over √(3kT/m), with the density-of-states mass. It leaves out capture through excited or hydrogen-like states, other vibrations, Auger capture and light, so a real one can be far larger. The carrier is taken to be in its band, though many oxides trap holes by themselves. A host's atom between the sites, with an empty site beside it, has sometimes just swung aside by about 1 Å, with its bonds whole. A small v is a vacancy.", "notes_with_values_in_HSE06_unless_they_name_another_method": ["Some of these results are doubtful; see the notes after them."], "band_gap_eV": {"HSE06": 8.11, "DD-r²SCAN": 10.15, "HISS": 9.45, "r²SCAN": 7.15}, "level_above_valence_band_eV": {"HSE06": 5.09, "DD-r²SCAN": 6.05, "HISS": 5.69, "r²SCAN": 4.27}, "distance_between_the_minima_u½Å": {"HSE06": 1.87, "DD-r²SCAN": 1.92, "HISS": 1.95, "r²SCAN": 1.8}, "longest_move_of_an_atom_Å": {"HSE06": 0.19, "DD-r²SCAN": 0.2, "HISS": 0.2, "r²SCAN": 0.18}, "part_of_each_relaxation_energy_from_ions_beyond_the_cell_eV": 0.39, "states": [{"charge": -2, "net_spin_μB": 0, "structure_in_HSE06": "One C lies 0.43 Å from a 4-fold site of O, with 1 O at 1.26 Å, 1 Si at 1.84 Å and 1 Al at 2.05 Å. One Si lies 0.40 Å from a 6-fold site of Al, with 3 O at 1.64 to 1.72 Å and 1 C at 1.84 Å. A 6-fold site of Al is empty, 4.02 Å from the C and 2.88 Å from the Si. Those two atoms are 1.84 Å apart. Of the host's other atoms, these have drawn apart: O–Al from 1.97 to 2.67 Å.", "relaxation_energy_eV": {"HSE06": 1.63, "DD-r²SCAN": 1.74, "HISS": 1.77, "r²SCAN": 1.51}, "phonon_energy_meV": {"HSE06": 53, "DD-r²SCAN": 54, "HISS": 54, "r²SCAN": 53}, "Huang_Rhys_factor": {"HSE06": 27.0, "DD-r²SCAN": 29.0, "HISS": 29.0, "r²SCAN": 25.0}}, {"charge": -3, "net_spin_μB": 1, "structure_in_HSE06": "One O lies between the sites, with 1 C at 1.33 Å and 1 Al at 1.71 Å. One C lies 0.34 Å from a 4-fold site of O, with 1 O at 1.33 Å, 1 Si at 1.81 Å and 2 Al at 2.01 to 2.06 Å. One Si lies 0.35 Å from a 6-fold site of Al, with 3 O at 1.64 to 1.76 Å and 1 C at 1.81 Å. A 6-fold site of Al is empty, 4.75 Å from the O, 4.16 Å from the C and 2.89 Å from the Si.", "relaxation_energy_eV": {"HSE06": 1.67, "DD-r²SCAN": 1.75, "HISS": 1.77, "r²SCAN": 1.59}, "phonon_energy_meV": {"HSE06": 60, "DD-r²SCAN": 60, "HISS": 60, "r²SCAN": 60}, "Huang_Rhys_factor": {"HSE06": 25.0, "DD-r²SCAN": 26.0, "HISS": 26.0, "r²SCAN": 24.0}}], "electron_capture": {"reaction": "C_Al–Si_Al(-2) + e⁻ → C_Al–Si_Al(-3)", "centre": "repulsive", "energy_released_eV": {"HSE06": 3.02, "DD-r²SCAN": 4.1, "HISS": 3.75, "r²SCAN": 2.88}, "Marcus's_barrier_eV": {"HSE06": 0.29, "DD-r²SCAN": 0.79, "HISS": 0.56, "r²SCAN": 0.29}, "emitted_light_eV": {"HSE06": 1.35, "DD-r²SCAN": 2.35, "HISS": 1.98, "r²SCAN": 1.29}, "its_width_at_0_K_eV": {"HSE06": 0.76, "DD-r²SCAN": 0.76, "HISS": 0.76, "r²SCAN": 0.75}, "absorbed_light_that_frees_the_carrier_eV": {"HSE06": 4.65, "DD-r²SCAN": 5.83, "HISS": 5.52, "r²SCAN": 4.39}, "doubts_on_the_cross_section": "With the coupling at C_Al–Si_Al(-2) instead, HSE06 gives 1.9e-23 cm².", "direct_multiphonon_cross_section_at_300_K_cm²": {"HSE06": 8e-22, "DD-r²SCAN": "under 1e-24", "HISS": 1.2e-24, "r²SCAN": 1.2e-21}, "in_HSE06": {"coupling_eV_per_u½Å": 0.021, "coupling_taken_at": "C_Al–Si_Al(-3)", "Sommerfeld_factor_at_300_K": 0.00023, "coefficient_at_300_K_cm³_per_s": 1.5e-14, "cross_section_cm²": {"150 K": 3.4e-23, "450 K": 5.8e-21}, "its_activation_energy_near_300_K_eV": 0.12}}, "hole_capture": {"reaction": "C_Al–Si_Al(-3) + h⁺ → C_Al–Si_Al(-2)", "centre": "attractive", "energy_released_eV": {"HSE06": 5.09, "DD-r²SCAN": 6.05, "HISS": 5.69, "r²SCAN": 4.27}, "barrier_on_the_curves_eV": {"HSE06": "over 2.5", "DD-r²SCAN": "over 2.5", "HISS": "over 2.5"}, "Marcus's_barrier_eV": {"HSE06": 1.79, "DD-r²SCAN": "over 2.5", "HISS": 2.17, "r²SCAN": 1.19}, "emitted_light_eV": {"HSE06": 3.46, "DD-r²SCAN": 4.32, "HISS": 3.92, "r²SCAN": 2.76}, "its_width_at_0_K_eV": {"HSE06": 0.77, "DD-r²SCAN": 0.8, "HISS": 0.8, "r²SCAN": 0.73}, "absorbed_light_that_frees_the_carrier_eV": {"HSE06": 6.77, "DD-r²SCAN": 7.8, "HISS": 7.46, "r²SCAN": 5.86}, "doubts_on_the_cross_section": "In HSE06 the capture releases over three times its relaxation energy, where one vibration gives far too little, and other routes usually take over. An attractive centre often captures much faster through its hydrogen-like states.", "direct_multiphonon_cross_section_at_300_K_cm²": {"HSE06": "under 1e-24", "DD-r²SCAN": "under 1e-24", "HISS": "under 1e-24", "r²SCAN": 2.2e-23}, "in_HSE06": {"coupling_eV_per_u½Å": 0.035, "coupling_taken_at": "C_Al–Si_Al(-2)", "Sommerfeld_factor_at_300_K": 46.0}}, "agreement_between_methods": {"the_level_lies": {"in the gap's upper half": "HSE06, DD-r²SCAN, HISS and r²SCAN"}, "the_lower_barrier_on_the_curves_is": {"the electron's": "HSE06, DD-r²SCAN, HISS and r²SCAN"}, "the_electron's_capture_is": {"inverted": "HSE06, DD-r²SCAN, HISS and r²SCAN"}, "the_hole's_capture_is": {"inverted": "HSE06, DD-r²SCAN, HISS and r²SCAN"}, "range_of_λ_among_the_hybrids_as_percent_of_its_mean": 7}, "atoms_in_HSE06": {"orbital_that_takes_the_carrier": "By Löwdin's projections at x = 0.5 and one k-point, which can make like atoms differ, it has 55% on C1 (mostly p) and 21% on O1 (mostly p), and 1% on the half of the atoms that is furthest from the defect.", "bonds_and_near_distances_that_change_most_Å_from_-2_to_-3": ["Al2–C1 2.335 → 2.057", "O1–Al2 2.290 → 2.389", "Al3–O1 1.798 → 1.710", "O1–C1 1.263 → 1.333", "O13–Al2 1.866 → 1.930", "O12–Al4 1.878 → 1.814"], "columns": "atom | place at x = 0, in Å from the defect's middle | move to x = 1, in Å | moments at x = 0 and 1, in μB | Bader charges likewise", "nearest_atoms": ["C1 | 1.75 -0.60 0.03 | 0.10 -0.06 -0.15 | 0.00 0.44 | -0.31 -0.99", "Si1 | 0.12 -0.37 -0.81 | 0.06 0.02 0.05 | 0.00 0.05 | 3.19 3.16", "O1 | 2.59 0.16 -0.52 | 0.06 0.17 -0.02 | 0.00 0.22 | -1.40 -1.39", "O2 | -0.16 1.10 -0.15 | 0.01 0.02 0.01 | 0.00 0.01 | -1.68 -1.69", "O3 | -0.51 -1.79 -0.09 | 0.02 0.00 0.01 | 0.00 0.00 | -1.73 -1.73", "O4 | -0.95 -0.43 -2.15 | 0.03 0.00 0.03 | 0.00 0.00 | -1.73 -1.73", "O5 | -2.89 2.46 -0.12 | 0.00 0.00 0.00 | 0.00 0.00 | -1.70 -1.70", "Al1 | 2.84 -1.77 1.31 | 0.01 0.02 -0.07 | 0.00 0.03 | 2.56 2.55", "O6 | -2.68 -0.69 -0.11 | 0.01 0.00 0.00 | 0.00 0.00 | -1.70 -1.70", "O7 | -1.07 -0.36 2.22 | 0.00 0.00 0.00 | 0.00 0.00 | -1.71 -1.71", "O8 | -3.41 0.94 2.23 | 0.00 0.00 0.00 | 0.00 0.00 | -1.71 -1.71", "O9 | -1.09 2.31 2.23 | 0.00 0.00 0.00 | 0.00 0.00 | -1.71 -1.71", "O10 | 1.18 0.88 -2.33 | -0.01 0.01 -0.02 | 0.00 0.00 | -1.69 -1.69", "O11 | 1.27 -1.69 -2.26 | -0.01 -0.07 -0.12 | 0.00 0.04 | -1.67 -1.69", "Al2 | 2.95 -1.87 -1.51 | -0.11 0.00 0.06 | 0.00 0.08 | 2.58 2.57", "Al3 | 3.03 1.21 0.87 | -0.04 0.02 0.00 | 0.00 0.02 | 2.59 2.58", "O12 | 2.13 -3.05 -0.10 | 0.00 -0.12 0.02 | 0.00 0.02 | -1.70 -1.72", "O13 | 3.85 -0.45 -2.31 | 0.00 -0.03 -0.01 | 0.00 0.01 | -1.71 -1.72", "Al4 | 2.88 -4.57 -0.92 | 0.00 -0.03 0.00 | 0.00 0.00 | 2.58 2.58"]}, "curves_in_HSE06": {"columns": "x | Q in u½Å | the cell's energy in eV above its own minimum, of C_Al–Si_Al(-2) | of C_Al–Si_Al(-3). Brackets mark a point that the curve leaves out, as one charge's electrons are changing their state there or before it, and a dash one that wasn't obtained.", "points": ["-1.50 | -2.81 | 2.606 | (6.344)", "-1.10 | -2.06 | 1.400 | 4.683", "-0.72 | -1.34 | 0.597 | 3.314", "-0.34 | -0.64 | 0.137 | 2.163", "0.00 | 0.00 | 0.000 | 1.279", "0.25 | 0.47 | 0.075 | 0.751", "0.50 | 0.94 | 0.302 | 0.348", "0.75 | 1.40 | 0.687 | 0.090", "1.00 | 1.87 | 1.233 | 0.000", "1.31 | 2.46 | 2.156 | 0.154", "1.62 | 3.03 | 3.299 | 0.614", "1.92 | 3.60 | 4.698 | 1.414", "2.23 | 4.17 | 6.371 | 2.617"]}, "host_crystal": {"primitive_cell_Å": ["-4.7596 0.0000 0.0000", "2.3798 -4.1219 0.0000", "-2.3798 1.3740 4.3321"], "supercell_matrix": [[-2, -3, -1], [0, 2, -1], [3, 0, -1]], "nearest_image_Å": 12.7, "means_over_directions_in_r²SCAN": {"optical_permittivity": 3.1, "static_permittivity": 10.1, "mean_longitudinal_optical_phonon_meV": 108}, "masses_of_one_band_and_valley_in_HSE06": {"electron": {"density_of_states": 0.38, "harmonic_mean": 0.38}, "hole": {"density_of_states": 2.1, "harmonic_mean": 0.9}}}, "notes_on_the_results": {"notes_with_values_in_HSE06_unless_they_name_another_method": ["This C_Al–Si_Al(-2) lies 0.88 eV above the lowest that was found at that charge, and so is metastable. The level between the two charges' lowest states is at 5.97 eV from the valence band's edge.", "At the other charge's structure C_Al–Si_Al(-2) has a lower electronic state than the one whose values are given: by 0.06 eV in DD-r²SCAN (net spin 0 μB).", "The search for starts, in HSE06 or r²SCAN, met a state well under its own lowest C_Al–Si_Al(-3), at this charge or another, in which the host had rearranged further or another defect had formed. That state wasn't taken as a start."]}, "run_times": ["HSE06 relaxation and search for lower electronic states in our DFT code, 4 runs (190 atoms): 21 to 31 s each on one H100.", "HSE06 in our DFT code: both charges' relaxations, the points of both curves, and the searches for lower electronic states (190 atoms): 165 s on one H100.", "HSE06 relaxation of the perfect supercell, and band edges in the primitive cell, in our DFT code (190 atoms): 22 s on one H200.", "HSE06 electron–phonon couplings with the band edges in our DFT code (190 atoms): 105 s on one H100.", "DD-r²SCAN in our DFT code: both charges' relaxations, the points of both curves, and the searches for lower electronic states (190 atoms): 239 s on one H100.", "DD-r²SCAN relaxation of the perfect supercell, and band edges in the primitive cell, in our DFT code (190 atoms): 14 s on one H200.", "HISS in our DFT code: both charges' relaxations, the points of both curves, and the searches for lower electronic states (190 atoms): 234 s on one H100.", "HISS relaxation of the perfect supercell, and band edges in the primitive cell, in our DFT code (190 atoms): 28 s on one H200.", "r²SCAN in our DFT code: both charges' relaxations, the points of both curves, and the searches for lower electronic states (190 atoms): 956 s on 32 vCPUs (AMD EPYC 9755).", "r²SCAN relaxation of the perfect supercell, and band edges in the primitive cell, in our DFT code (190 atoms): 12 s on 32 vCPUs (AMD EPYC)."]}